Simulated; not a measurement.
{"formula": "Fe2PSe3", "space_group": "Pm", "property": "Bader charges", "method": {"name": "r²SCAN, with Bader's analysis of the density", "program": "our DFT code", "known_error": "In our tests on over 100 crystals, our DFT code's and VASP's mean charges of an element differed by 0.01 e in the median, and by about 0.3 e at most, in perchlorates, where our DFT code's match a calculation with all the electrons."}, "notes": ["Sites are numbered by element in the order of the structure's list, and are given only where an element's atoms differ by 0.05 e or more.", "A Bader charge is not an oxidation state: in a salt it's usually smaller, and in an alloy it also counts how the atoms share the space.", "Our own script averages the atoms' charges, and gives any maximum of the density on a bond between two like atoms of a non-metal or metalloid to those atoms.", "Electrons between the atoms, as in an electride, count as an atom's unless the density has a maximum there.", "The remaining notes are on the crystal's structure and ground state.", "Without a U, r²SCAN can turn an insulating sulfide or selenide with moments into a metal, as r²SCAN did GaV₄S₈ in our tests, though most such metals had no gap in HSE06 either.", "r²SCAN can give a metal moments that are too large, or that the real one lacks, and can choose the wrong order."], "structure": {"cell": {"a": 4.784, "b": 3.458, "c": 5.733, "beta": 90.04}, "sites": [["Fe", "1a", 0, 0, 0], ["Fe", "1b", 0.4824, 0.5, 0.486], ["P", "1a", 0.1946, 0, 0.3544], ["Se", "1a", 0.8071, 0, 0.615], ["Se", "1b", 0.2875, 0.5, 0.8626], ["Se", "1b", 0.7074, 0.5, 0.1233]], "relaxed_in": "r²SCAN", "starting_structure": "a calculated one from the Open Quantum Materials Database"}, "values": {"mean_charges_e": {"Fe": 0.6, "P": -0.2, "Se": -0.33}, "charges_of_unlike_sites_e": {"Fe1": 0.57, "Fe2": 0.62, "Se1": -0.42, "Se2": -0.3, "Se3": -0.28}, "mean_basin_volumes_Å3": {"Fe": 10.2, "P": 17.0, "Se": 19.1}}, "ground_state": {"method": "r²SCAN", "program": "our DFT code", "energy_above_hull_meV_per_atom": 76, "magnetic_order": "antiferromagnetic"}, "run_times": {"this_property": ["Our DFT code, r²SCAN single point with Bader charges (12 atoms, 462 k-points, spin-polarised): 69 s on 16 vCPUs (AMD EPYC)."]}}